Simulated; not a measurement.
{"formula": "Cd2SbBr", "space_group": "I-42d", "property": "relaxed structure and formation energy", "method": {"name": "r²SCAN+rVV10", "program": "dft"}, "notes": ["A learned potential took the relaxation's first steps, and DFT finished it. No distortion of lower symmetry was looked for, except any that an order of spins or orbitals brings, so the crystal may be unstable against one.", "The values with spin–orbit coupling rest on a further run, with no atom moved. All the others leave it out.", "The hull is built from a list of measured and predicted phases of these elements, in the same method. Most of those were relaxed by a learned potential and then loosely by DFT, which in a few left the potential's cell as it was.", "The formation energy is relative to hcp Cd, rhombohedral Sb and solid Br₂.", "Our list of phases has no other structure of this formula, so none was compared.", "Without spin–orbit coupling, a narrow gap in r²SCAN+rVV10 of a compound of Sb, Te, Hg or Tl can be too wide as well as too narrow."], "values": {"formation_energy_eV_per_atom": -0.357, "energy_above_hull_meV_per_atom": 77, "cohesive_energy_eV_per_atom": 2.09, "band_gap_eV": 0.87, "gap_is_direct": false, "least_direct_gap_eV": 0.93, "density_g_per_cm3": 5.19, "volume_Å3_per_atom": 34.11, "magnetic_order": "none", "formation_energy_with_spin_orbit_eV_per_atom": -0.354, "band_gap_with_spin_orbit_eV": 0.79, "least_direct_gap_with_spin_orbit_eV": 0.83, "dimensions_of_bonding": 3, "is_polar": false, "nearest_neighbours_Å": {"Cd–Sb": 2.72, "Cd–Br": 2.91}, "neighbours": {"Cd": "2 Sb at 2.72 Å and 2 Br at 2.91 Å [CdSb₂Br₂ tetrahedron, angles 105 to 117°]", "Sb": "4 Cd at 2.72 Å [tetrahedron, angles 102 to 113°]", "Br": "4 Cd at 2.91 Å [BrCd₄ tetrahedron]"}, "lowest_mixture_of_other_formulas": [{"formula": "CdSb", "space_group": "Pbca", "share_of_atoms": 0.5, "formation_energy_eV_per_atom": -0.082, "structure_is_from": "the Materials Project"}, {"formula": "CdBr2", "space_group": "P6_3mc", "share_of_atoms": 0.375, "formation_energy_eV_per_atom": -1.048, "structure_is_from": "the Materials Project"}, {"formula": "Cd", "share_of_atoms": 0.125}], "energy_above_that_mixture_meV_per_atom": 77}, "structure": {"cell": {"a": 6.318, "c": 13.671}, "sites": [["Cd", "8d", 0.2238, 0.25, 0.125], ["Sb", "4a", 0, 0, 0], ["Br", "4b", 0, 0, 0.5]], "relaxed_in": "r²SCAN+rVV10", "before_relaxation": {"source": "a calculated one from the Alexandria database", "space_group": "I-42d", "cell": {"a": 6.494, "c": 13.793}, "sites": [["Cd", "8d", 0.2193, 0.25, 0.125], ["Sb", "4a", 0, 0, 0], ["Br", "4b", 0, 0, 0.5]]}}, "notes_on_the_results": {"notes": ["The relaxed crystal is itself among the listed phases, one from Alexandria.", "No moments survive from a start with parallel spins.", "The band gap is indirect, from a point near k = (0.29, 0, 0) to Γ. At their nearest, the two edges' k-points lie 0.28 Å⁻¹ apart. The least direct gap lies at Γ. Here k is in the reciprocal axes of the conventional cell."], "on_the_method": {"known_error": "On compounds with a large volume per atom in our tests, it missed measured formation enthalpies by 0.06 eV per atom and volumes by 1.7% on average. Its competing phases and elements may have used any of our builds. Put on one zero, their energies agreed within 0.13 meV per atom in nine of ten, but about one magnetic run in fifty ended in another state."}}, "run_times": {"relaxation_and_ground_state": ["The learned potential PET-MAD, first guess at the structure, which DFT may not use (8 atoms): 11 s on 4 vCPUs (AMD EPYC).", "r²SCAN+rVV10 single point, 3 runs (8 atoms): from 9 s (6×6×6 k-mesh) to 20 s (147 k-points) on 4 vCPUs, summing to 48 s.", "r²SCAN+rVV10 relaxation (8 atoms, 75 k-points, 5 steps): 25 s on 4 vCPUs (Intel Xeon Platinum 8488C).", "r²SCAN+rVV10 single point with band energies, 3 runs (8 atoms, 75 k-points): from 24 s (bands at 17 k-points) to 47 s (bands at 24 k-points) on 4 vCPUs (Intel Xeon), summing to 1.8 min.", "r²SCAN+rVV10 single point (8 atoms, 75 k-points): 19 s on 4 vCPUs (Intel Xeon).", "r²SCAN+rVV10+SOC single point with band energies (8 atoms, 75 k-points, bands at 9 k-points): 23 s on 16 vCPUs (Intel Xeon).", "Together these used 20 vCPU-minutes."]}}